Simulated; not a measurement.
{"formula": "ZrFe2", "space_group": "Fd-3m", "property": "the elastic constants, and the bulk, shear and Young's moduli", "method": {"name": "small strains, starting from the crystal as relaxed in r²SCAN+rVV10", "program": "our DFT code", "run_in": "r²SCAN+rVV10", "as_run": ["Our DFT code strained the relaxed crystal, in r²SCAN+rVV10."], "in_general": "The cell is strained slightly along each independent direction, its atoms are relaxed, and the elastic constants are read from the stresses, in the ground state's own method and magnetic order. The moduli are Hill's means for a dense polycrystal at 0 K. They say how a perfect crystal gives at first, and nothing of when it yields or breaks. Our DFT code, VASP or ABINIT gives the forces and stresses, and our own scripts fit the constants to them. Outside our DFT code they also relax the atoms, and they correct VASP's stress for its cutoff."}, "notes": ["Our DFT code strained the relaxed crystal, in r²SCAN+rVV10."], "structure": {"origin_choice": 2, "cell": {"a": 7.075}, "sites": [["Zr", "8a", 0.125, 0.125, 0.125], ["Fe", "16d", 0.5, 0.5, 0.5]], "relaxed_in": "r²SCAN+rVV10", "starting_structure": "a measured one from the Crystallography Open Database"}, "values": {"bulk_modulus_in_GPa": 138, "shear_modulus_in_GPa": 87, "Young's_modulus_in_GPa": 216}, "notes_on_the_results": {"notes": ["Elastic constants in GPa (atoms relaxed under strains of about 2%): C₁₁ = 237, C₁₂ = 89.2, C₄₄ = 97.5.", "A polycrystal, by Hill's mean: bulk modulus 138 GPa, shear modulus 87.2 GPa, Young's modulus 216 GPa, Poisson's ratio 0.24."]}, "run_times": {"this_calculation": ["Our DFT code, r²SCAN+rVV10 relaxation in a fixed cell for the elastic constants, 3 runs (6 atoms, 14×14×14 k-mesh, spin-polarised): from 13 s (1 step) to 74 s (3 steps) on 16 vCPUs (AMD EPYC), summing to 2.6 min."]}}